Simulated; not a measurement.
{"formula": "La2O2(SO4)", "space_group": "C2/c", "property": "the elastic constants, and the bulk, shear and Young's moduli, in a hybrid", "method": {"name": "small strains in a hybrid, starting from the crystal as relaxed in r²SCAN0", "program": "dft", "run_in": "r²SCAN0", "as_run": ["The DFT code strained the relaxed crystal in r²SCAN0. Its stresses are corrected for a coarse k-mesh by runs of r²SCAN."], "in_general": "The crystal is strained slightly along each independent direction, in the hybrid that relaxed it and its own magnetic order. Each cell's atoms are relaxed on a coarse k-mesh, and r²SCAN's change of stress on a fine one corrects for that, except in a magnetic or correlated insulator, or where a strain nearly closes r²SCAN's gap. The moduli are Hill's means at 0 K. The DFT code relaxes the crystal and each strained cell's atoms, and gives the stresses. Our own scripts combine them and fit the constants."}, "notes": ["The DFT code strained the relaxed crystal in r²SCAN0. Its stresses are corrected for a coarse k-mesh by runs of r²SCAN."], "values": {"bulk_modulus_in_GPa": 115, "shear_modulus_in_GPa": 44, "Young's_modulus_in_GPa": 117}, "structure": {"cell": {"a": 14.354, "b": 4.272, "c": 8.353, "beta": 107.05}, "sites": [["La", "8f", 0.1673, 0.0057, 0.0836], ["S", "4e", 0, 0.4422, 0.25], ["O", "8f", 0.0009, 0.2399, 0.3933], ["O", "8f", 0.0882, 0.3664, 0.7929], ["O", "8f", 0.2473, 0.487, 0.6236]], "relaxed_in": "r²SCAN0", "starting_structure": "a calculated one from the Materials Project"}, "notes_on_the_results": {"notes": ["Elastic constants in GPa (atoms relaxed under strains of about 1%, x along a and y in the plane of a and b): C₁₁ = 168, C₁₂ = 96.0, C₁₃ = 86.7, C₂₂ = 174, C₂₃ = 78.0, C₃₃ = 177, C₄₄ = 65.2, C₅₅ = 44.2, C₆₆ = 33.2, C₁₅ = −7.0, C₂₅ = 8.3, C₃₅ = 4.6, C₄₆ = −7.1.", "A polycrystal, by Hill's mean: bulk modulus 115 GPa, shear modulus 43.9 GPa, Young's modulus 117 GPa, Poisson's ratio 0.33.", "Held at r²SCAN0's lattice and not its own, and with its atoms relaxed, r²SCAN gives a bulk modulus of 118 GPa and a shear modulus of 43.4 GPa."]}, "run_times": {"this_calculation": ["r²SCAN relaxation in a fixed cell for the elastic constants, 9 runs (18 atoms, 80 k-points): from 9 s (5 steps) to 50 s (6 steps) on 16 vCPUs (AMD EPYC), summing to 3.1 min.", "r²SCAN0 relaxation in a fixed cell for the elastic constants, 8 runs (18 atoms, 16 k-points): from 15 s to 46 s (both of those: 4 steps) on 16 vCPUs, summing to 3.6 min.", "r²SCAN single point for the elastic constants, 12 runs (18 atoms): from 6 s (16 k-points) to 25 s (80 k-points) on 4 vCPUs, summing to 2.7 min.", "r²SCAN single point for the elastic constants, 4 runs (18 atoms, 80 k-points): 6 to 10 s each on 16 vCPUs (AMD EPYC), summing to 31 s.", "Together these used 2.1 vCPU-hours."]}}